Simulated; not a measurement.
{"step": "CH3OH* → CH2OH* + H*", "covered_by": "C6H6*, 2 in the cell, or 1.2 a nm²", "abbreviations": {"C6H6": "benzene, C6H6"}, "face": "Mo(321)", "about": "Part of a network of reactions for the thermal atomic layer deposition of Mo on itself. The slab was cut from the crystal at rev-vdW-DF2's lattice (a = 3.149 Å), and is 8.2 Å thick, with its lowest 45% of atoms held. It has narrow (110) terraces, between close-packed steps. In rev-vdW-DF2's tests of this slab with Cl, CO and an adatom, a finer k-mesh than the energies' moved an energy of adsorption by up to 0.02 eV (0.9%), a wider cell (where the site was the same) by 0.010 eV (0.5%), and more held layers by 0.007 eV (0.4%), where the percentages are of those energies' mean size.", "method": "Plane-wave PAW DFT in our DFT code. rev-vdW-DF2 made the structures and vibrations, from starts that learned potentials proposed, and r²SCAN+rVV10, optB88-vdW and RPBE are single points on those structures. optB88-vdW is close kin to rev-vdW-DF2, so their agreement shows little. RPBE has no dispersion, so it binds large fragments too weakly, to the slab and to each other. A star marks what is adsorbed. Energies are electronic, with no zero-point energy unless they say so. PET-MAD ran with D3 dispersion. The slab is Mo99, with its lowest 45 atoms held, in a cell of 1.67 nm² by 25 Å, with a dipole correction. Its k-mesh is 2×2 shifted for structures and 2×2 shifted for energies, which are extrapolated from a Gaussian smearing of 0.2 eV. Each energy had a search for lower electronic states. rev-vdW-DF2's also tested for a magnet, and the other methods have spin only where it found one. In a bond or a structure the slab's atoms are marked (s) and the layer's (l), and z is from the slab's highest atom under the layer alone. Atoms count as bonded within 1.22 times the sum of their covalent radii plus 0.1 Å, and hollows of different stacking aren't told apart. Wavenumbers are with the slab held still, so by the reduced mass the stretch of a bond to one of its atoms is too low, by up to about half where that atom is much the lighter. The layer is held still too, so the stretch of a heavy atom's bond to one of its light atoms can be several times too low. The layer's copies are spectators, and whatever the equation names is added to them. Every structure has that same count, which stay whole on the slab but are arranged anew, and its energy is taken against the layer alone, as its own search arranged it, which needn't be the lowest way. What is added can squeeze the spectators into the rest of a small cell, which can cost more than on a wide face at this coverage. Only a metal atom that is added, bare or in a complex, may bond to spectators, and not if one of its ligands is their like. Any other bond to one counts as another species, and so as another step. Whether such a layer would form, or last at a process's temperature, isn't tested here. Each reactant and product is at its lowest found, in a cell of its own with the whole layer.", "the_layer_alone_in_rev-vdW-DF2": {"copies_by_their_bonds": {"C to 1 Mo (×2); C to 2 Mo (×4)": 2}}, "search": "The learned potential PET-MAD began 18 scans and 40 guesses with the bonds half made, tried tops in 64 further arrangements of the spectators, and refined the lowest. DFT tried 3 of its lowest paths, and a lower one may exist. Moves between sites, of the spectators too, are taken to be faster than the step.", "known_errors": ["Against 15 barriers of small molecules on Ru, Rh, Ir and NiAl, derived from measurements (three are those of functionals that match molecular beams, one of them RPBE), the mean absolute error was 0.41 eV (46% of the mean size) in rev-vdW-DF2, 0.50 (55%) in r²SCAN+rVV10, 0.35 (39%) in optB88-vdW and 0.16 (18%) in RPBE. On average rev-vdW-DF2 put the 7 from the gas 0.56 eV (77%) too low, the 5 splittings on the surface 0.29 eV (31%) too low and the 3 recombinations 0.28 eV (22%) too high. In rev-vdW-DF2, 29 differences between them of over 0.2 eV (0.87 on average) were 58% off, and 86% had the right sign. So rev-vdW-DF2 missed our pass mark (0.2 eV and 25%, with differences under 50% off and 85% right in sign). RPBE met it. Trends between faces are barely tested. No measured case had a halogen, a precursor or a large ligand, or was on Mo or a silicide.", "That check is of clean faces. Among spectators only two values were checked, water's binding among O on Ru and CO's barrier to burning among O on Rh (with 0.44 of a layer, against the measured 0.5), and the mean absolute error was 0.18 eV (20% of the mean size) in rev-vdW-DF2, 0.33 (37%) in r²SCAN+rVV10, 0.18 (21%) in optB88-vdW and 0.27 (30%) in RPBE. These are too few for a pass.", "A lower arrangement may exist. A fragment that is no step's reactant has seldom had such a start.", "Of 161 random states and tops on covered faces, a search twice as long from another seed found one lower by over 0.1 eV for 29 (18%), by 1.12 eV at most, and only a higher one for 25. It found one for 1 of the 2 that had none.", "In 14 random cases with no spin in the narrower cells, VASP's r²SCAN+rVV10 gave the saddles' heights over their two ends within 0.008 eV of this program's on average (1.0% of their mean size), and 0.04 eV at worst."], "outcome": "The top is a saddle that was converged on DFT's forces, with a negative curvature along its mode. DFT relaxations from its two sides gave the structures before and after it. Those could stop at 0.05 eV/Å, so either may be a shelf and no true minimum.", "top_above_the_reactants_eV": {"covered": {"rev-vdW-DF2": 0.64, "r²SCAN+rVV10": 0.64, "optB88-vdW": 0.74, "RPBE": 0.84, "range": "0.20 eV, 28% of their mean size (0.10 eV without RPBE)"}, "clean": {"rev-vdW-DF2": 0.67, "r²SCAN+rVV10": 0.69, "optB88-vdW": 0.75, "RPBE": 0.83}}, "top_above_the_free_molecule_eV": {"covered": {"rev-vdW-DF2": -0.35, "r²SCAN+rVV10": -0.44, "optB88-vdW": -0.29, "RPBE": 0.46, "range": "0.90 eV, 234% of their mean size (0.15 eV without RPBE)", "signs": "differ, but only by RPBE's"}, "clean": {"rev-vdW-DF2": -0.37, "r²SCAN+rVV10": -0.5, "optB88-vdW": -0.3, "RPBE": 0.38}}, "top_above_the_products_eV": {"covered": {"rev-vdW-DF2": 1.26, "r²SCAN+rVV10": 1.43, "optB88-vdW": 1.3, "RPBE": 1.34, "range": "0.17 eV, 13% of their mean size (0.17 eV without RPBE)"}, "clean": {"rev-vdW-DF2": 1.27, "r²SCAN+rVV10": 1.43, "optB88-vdW": 1.32, "RPBE": 1.37}}, "reaction_energy_eV": {"covered": {"rev-vdW-DF2": -0.62, "r²SCAN+rVV10": -0.79, "optB88-vdW": -0.56, "RPBE": -0.51, "range": "0.28 eV, 45% of their mean size (0.23 eV without RPBE)", "signs": "agree"}, "clean": {"rev-vdW-DF2": -0.6, "r²SCAN+rVV10": -0.74, "optB88-vdW": -0.57, "RPBE": -0.54}}, "rise_of_the_top_from_the_clean_face_eV": {"rev-vdW-DF2": 0.03, "r²SCAN+rVV10": 0.06, "optB88-vdW": 0.01, "RPBE": 0.08, "range": "0.07 eV, of values near zero (0.05 eV without RPBE)", "signs": "too near zero to tell"}, "rates": {"about": "By transition-state theory, at kT/h over the highest in free energy of the top and the two sides, with no tunnelling, diffusion or count of equivalent paths. Where two fragments meet, a constant is per site, and is to be multiplied by both coverages. The adsorbate's atoms vibrate harmonically on a rigid slab, with imaginary modes and those under 50 cm⁻¹ raised to that, which understates the entropy of what is loosely bound. They leave out the layer's own vibrations and the entropy of its arrangements.", "°C": [200, 300, 400], "forward": {"rev-vdW-DF2_zero_point_change_to_the_top_eV": -0.17, "rev-vdW-DF2_prefactor_over_the_top_at_300_°C_per_s": "6.5e+11", "log10_rate_constant_per_s": {"rev-vdW-DF2": [6.8, 7.7, 8.4], "r²SCAN+rVV10": [6.8, 7.7, 8.4], "optB88-vdW": [5.8, 6.9, 7.6], "RPBE": [4.7, 6.0, 6.9], "range": [2.1, 1.7, 1.5], "range_without_RPBE": [1.0, 0.8, 0.8]}}, "backward": {"rev-vdW-DF2_zero_point_change_to_the_top_eV": 0.0, "rev-vdW-DF2_prefactor_over_the_top_at_300_°C_per_s": "3.7e+12", "log10_rate_constant_per_s": {"rev-vdW-DF2": [-0.9, 1.5, 3.1], "r²SCAN+rVV10": [-2.7, 0.0, 1.9], "optB88-vdW": [-1.3, 1.1, 2.9], "RPBE": [-1.8, 0.7, 2.5], "range": [1.8, 1.5, 1.2], "range_without_RPBE": [1.8, 1.5, 1.2]}}, "from_the_gas": {"about": "Of an ideal gas that is trapped at every collision, and then either leaves or takes this step, on 15 sites a nm². It assumes a free way to where the path begins, which may be a ready hole in the layer, so the real chance may be orders of magnitude lower.", "collisions_per_site_and_s_at_10_Pa": [14000.0, 13000.0, 12000.0], "log10_chance_per_collision_if_the_way_in_is_free": {"rev-vdW-DF2": [-0.1, -0.4, -0.8], "r²SCAN+rVV10": [0.0, -0.1, -0.3], "optB88-vdW": [-0.3, -0.8, -1.2], "RPBE": [-8.0, -7.3, -6.8], "range": [8.0, 7.2, 6.5], "range_without_RPBE": [0.3, 0.7, 0.9]}}}, "in_rev-vdW-DF2": {"apart": {"CH3OH*": "O to 1 Mo", "CH2OH*": "C to 2 Mo; O to 1 Mo", "H*": "H to 2 Mo"}, "along_the_path": {"before": {"eV_against_the_top_on_the_structures_mesh": -0.56, "parting_C1–H3_Å": 1.11, "bonded": "O to 1 Mo"}, "top": {"eV_against_the_top_on_the_structures_mesh": 0.0, "parting_C1–H3_Å": 1.47, "bonded": "C to 1 Mo; H to 1 Mo; O to 1 Mo"}, "after": {"eV_against_the_top_on_the_structures_mesh": -0.96, "parting_C1–H3_Å": 3.18, "bonded": "C to 1 Mo; H to 3 Mo; O to 1 Mo"}}, "at_the_top": {"bonds_to_the_slab_Å": {"C1–Mo(s)": [2.33], "H3–Mo(s)": [1.85], "O5–Mo(s)": [2.29]}, "own_bonds_Å": {"C1–H2": 1.11, "C1–H4": 1.1, "C1–O5": 1.45, "O5–H6": 1.0}, "bader_charge_e": -0.39, "bader_charges_e": {"C1": 0.19, "H2": 0.04, "H3": -0.1, "H4": 0.04, "O5": -1.09, "H6": 0.53}, "work_function_eV": {"the_layer_alone": 3.82, "with_it": 3.71}, "wavenumbers_cm-1": "1014i 104 142 208 276 379 588 719 774 882 1047 1146 1288 1363 1530 2888 2981 3159", "to_the_nearest_spectators_Å": ["H4–H(l) 3.02", "H6–H(l) 3.47"], "structure_Å": "C1 0.00 0.00 1.86; H2 0.24 -0.91 2.43; H3 -0.60 0.29 0.54; H4 -0.78 0.56 2.39; O5 1.23 0.77 1.79; H6 1.01 1.62 1.32; Mo(s) -0.07 -1.38 -0.02; Mo(s) 2.41 0.04 -0.03; H(l) -3.76 0.70 1.93; H(l) 1.72 4.95 2.03"}}, "notes": ["Some of the clean face's values are from a cell of another width."], "doubts": ["The barrier to getting through the layer from the gas has no estimate here, and may be what limits this step."], "run_times": ["a search for a fragment's layers with the learned potential PET-MAD (207 atoms): 6,317 s on 16 vCPUs (AMD EPYC).", "anneals by molecular dynamics, and relaxations with a learned potential, and not DFT (123 atoms): 147 s on one shared H100.", "relaxations with a learned potential, and not DFT (123 atoms): 2 s on one shared H100.", "rev-vdW-DF2 relaxation of a slab in our DFT code, 4 runs (123 atoms): 201 to 451 s each on 16 vCPUs (AMD EPYC).", "rev-vdW-DF2 single point on a slab in our DFT code, with a search for lower electronic states, 4 runs (123 to 129 atoms): 87 to 1,463 s each on 16 vCPUs (AMD EPYC, Intel Xeon).", "a search for a fragment's poses with the learned potential PET-MAD (105 atoms): 168 s on 16 vCPUs (Intel Xeon).", "a search for a step's saddles with the learned potential PET-MAD, 2 runs (105 to 129 atoms): 635 to 1,339 s each on 16 vCPUs (AMD EPYC, Intel Xeon).", "a search for a fragment's poses among spectators with the learned potential PET-MAD (129 atoms): 468 s on 16 vCPUs (AMD EPYC).", "rev-vdW-DF2 search for a saddle and its ends in our DFT code, with the learned potential PET-MAD choosing the steps (129 atoms): 2,158 s on 16 vCPUs (AMD EPYC).", "r²SCAN+rVV10 single point on a slab in our DFT code, with a search for lower electronic states, 2 runs (123 to 129 atoms): 316 to 324 s each on 16 vCPUs (AMD EPYC, Intel Xeon).", "optB88-vdW single point on a slab in our DFT code, with a search for lower electronic states, 2 runs (123 to 129 atoms): 86 to 144 s each on 16 vCPUs (AMD EPYC, Intel Xeon).", "RPBE single point on a slab in our DFT code, with a search for lower electronic states, 2 runs (123 to 129 atoms): 43 to 59 s each on 16 vCPUs (AMD EPYC).", "rev-vdW-DF2 force constants of an adsorbate by finite differences in our DFT code (129 atoms): 2,009 s on 16 vCPUs (Intel Xeon)."]}